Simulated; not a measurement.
{"formula": "Ni3Zn", "space_group": "I4/mmm", "property": "plasma frequency and Fermi velocity", "method": {"name": "r²SCAN", "program": "The DFT code and BoltzTraP2 26.3.1", "known_error": "In our tests on 28 metals, its plasma frequencies missed the measured ones by 13% in the median and were mostly too high, most of all in the magnets Fe and FeSn, at 1.7 and 2.6 times the measured."}, "notes": ["BoltzTraP2 interpolated the bands from 399 irreducible k-points. The sums over the Fermi surface are at 300 K, without spin–orbit coupling. The plasma frequency is Drude's, unscreened. All electrons are taken to have one mean free path λ, which isn't calculated. Correlations that make electrons heavier are left out.", "These are the figures of the magnetic order that is given, and can change much with that order.", "The remaining notes are on the crystal's structure and ground state.", "r²SCAN can give a metal moments that are too large, or that the real one lacks, and can choose the wrong order."], "values": {"plasma_frequency_eV": 5.57, "rms_fermi_velocity_1e5_m_per_s": 4.19, "resistivity_times_mean_free_path_1e-16_ohm_m2": 9.64, "lowest_plasma_frequency_eV": 5.27, "highest_plasma_frequency_eV": 6.11, "resistivity_times_mean_free_path_along_best_axis_1e-16_ohm_m2": 9.59, "resistivity_times_mean_free_path_along_worst_axis_1e-16_ohm_m2": 9.67, "spin_polarisation_of_current_percent": 69}, "structure": {"cell": {"a": 3.575, "c": 6.904}, "sites": [["Ni", "2a", 0, 0, 0], ["Ni", "4d", 0, 0.5, 0.25], ["Zn", "2b", 0, 0, 0.5]], "relaxed_in": "r²SCAN", "starting_structure": "a calculated one from the Materials Project"}, "ground_state": {"method": "r²SCAN", "program": "dft", "energy_above_hull_meV_per_atom": 20, "magnetic_order": "ferromagnetic"}, "notes_on_the_results": {"notes": ["The plasma frequency is 5.27 eV in the ab plane and 6.11 along c, with a root mean square of 5.57.", "The resistivity times λ is 9.67 × 10⁻¹⁶ Ω m² in the ab plane and 9.59 along c, with a harmonic mean of 9.64.", "The mean plasma frequency is 5.12 eV for the majority spin and 2.19 eV for the minority spin, which add in squares. In these sums the two spins have 0.15 and 0.60 states per eV and atom, with root-mean-square velocities of 8.70 and 1.84 × 10⁵ m/s. With one relaxation time, the current's spin polarisation is 69%, in favour of the majority spin."]}, "run_times": {"this_property": ["r²SCAN single point with band energies (4 atoms, 4,800 k-points, bands at 153 k-points, spin-polarised): 28 s on 4 vCPUs (AMD EPYC).", "r²SCAN single point with band energies, 2 runs (4 atoms, 4,800 k-points, spin-polarised): 12 s (bands at 399 k-points) and 13 s (bands at 320 k-points) on 16 vCPUs (AMD EPYC).", "BoltzTraP2, band interpolation and Boltzmann transport, 2 runs (4 atoms, 9 bands): 25 s (153 irreducible k-points) and 32 s (399 irreducible k-points) on 4 vCPUs (AMD EPYC).", "Together these used 12 vCPU-minutes."]}}